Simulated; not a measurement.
{"formula": "TlCuMnS2", "space_group": "I-4m2", "property": "refractive index and optical absorption", "method": {"name": "r²SCAN by independent particles, moved to HSE06's gap, without excitons, local fields, phonons or spin–orbit coupling", "program": "dft", "known_error": "We have no test on magnets, and in our tests on 54 other crystals with direct gaps over 1.2 eV, it missed the refractive index measured below the gap by 3% on average."}, "notes": ["In a magnet one shift for all transitions is crude, and those within an ion's own shell, which colour many such crystals, are missing. If p, d or f levels of Tl form a band edge, spin–orbit coupling mixes them, which can brighten a weak or forbidden transition, though not one that parity forbids.", "The onsets share the error of HSE06's gap. In our tests on 44 magnetic insulators of 3d metals, HSE06 missed the measured gap, mostly an edge of absorption, by 0.7 eV on average, and was usually too wide.", "The remaining notes are on the crystal's structure and ground state.", "With spin–orbit coupling a gap in r²SCAN is usually too narrow, so it needn't be nearer the real one than the gap without.", "r²SCAN can choose the wrong magnetic order, or give one to a crystal that really has none."], "caution": "Some of these results are doubtful; see the notes after them.", "values": {"refractive_index_at_long_wavelengths": 2.83, "electronic_permittivity": 8.02, "refractive_index_at_589_nm": 3.3, "refractive_index_at_589_nm_by_polarisation": {"across c": 3.37, "along c": 3.15}, "birefringence_at_long_wavelengths": 0.142, "birefringence_at_589_nm": 0.236, "abbe_number": null, "onset_of_direct_absorption_at_1_per_μm_eV": 2.2, "onset_above_band_gap_eV": 0.09, "onset_of_direct_absorption_at_10_per_μm_eV": 2.56, "direct_absorption_at_589_nm_per_μm": 0, "efficiency_of_an_ideal_solar_cell_0.5_μm_thick_by_direct_absorption_percent": 17.8}, "structure": {"cell": {"a": 3.934, "c": 13.306}, "sites": [["Tl", "2a", 0, 0, 0], ["Cu", "2c", 0, 0.5, 0.25], ["Mn", "2d", 0, 0.5, 0.75], ["S", "4e", 0, 0, 0.3519]], "relaxed_in": "r²SCAN", "starting_structure": "a calculated one, made by putting other elements into a structure from the Materials Project or the Crystallography Open Database and relaxing it with the learned potential PET-OMat"}, "ground_state": {"method": "r²SCAN", "program": "dft", "energy_above_hull_meV_per_atom": 0, "magnetic_order": "antiferromagnetic"}, "notes_on_the_results": {"notes": ["Every transition is moved up by 0.61 eV, which makes the least direct gap 2.14 eV, as in HSE06. The band gap in HSE06 is 2.11 eV, and without phonons nothing is absorbed between the two.", "The transition across r²SCAN's least direct gap is weak: its Kane energy 2|p|²/m is 0.85 eV, as a mean over polarisations (1.3 across c and 0.00 along c). The first transition at that point whose mean Kane energy is 1 eV or more lies 0.06 eV higher.", "The polarisations' onsets lie close together: their spread, from where one reaches 1 per μm to where all do, is 0.06 eV.", "Up to 9 eV, the mean ε₂, smoothed by 0.1 eV, has peaks of 11 at 3.7 eV and 8.4 at 6.0 eV.", "The mean index rises by 0.6401 from 656 to 486 nm, for an Abbe number of 3.6, which doesn't count, since the crystal absorbs at or near those wavelengths.", "Sunlight (AM1.5G) offers 12.4 mA/cm² above the band gap of 2.11 eV, of which a film 500 nm thick on a mirror, with no reflection at its front, absorbs 10.7. With only the radiative loss of a perfect absorber with that gap, a film's efficiency would be 17.8%.", "The order of its spins splits polarisations that the given structure makes alike, so the spread of the onsets is unsure, and the birefringence may owe something to that order.", "Spin–orbit coupling, which is left out, narrows the band gap by an estimated 0.18 eV, and may move the onsets by as much. The absorption at 589 nm could then be much stronger.", "The remaining notes are on the crystal's structure and ground state.", "Without a U, the gap in r²SCAN of a compound with moments on an open d shell can be several times too narrow."]}, "run_times": {"this_property": ["HSE06 single point with band energies (10 atoms, 36 k-points, bands at 4 k-points, spin-polarised): 53 s on 16 vCPUs (AMD EPYC).", "r²SCAN single point with independent-particle optics (10 atoms, 200 k-points, 100-point k-mesh for the optics, 109 bands, k·p interpolation between the k-points, spin-polarised): 2.9 min on 4 vCPUs (Intel Xeon).", "r²SCAN single point with independent-particle optics (10 atoms, 200 k-points, 1 k-point for the optics, 27 empty bands, spin-polarised): 81 s on 4 vCPUs (AMD EPYC).", "Together these used 31 vCPU-minutes."]}}